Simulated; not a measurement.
{"formula": "Cu4CdZnSn2S8", "space_group": "P-42m", "property": "barrier to an ion's migration", "of": {"ion": "Cu", "charge": 1, "mechanism": "interstitial", "path": "the easiest"}, "method": {"name": "r²SCAN in a supercell, on paths from nudged elastic bands in the learned potential PET-MAD", "program": "The DFT code, with UPET 0.3.1 and ASE 3.30 for the paths", "known_error": "For insulators' own interstitials we have compared only four barriers with measurements, and plain r²SCAN was 0.2 to 0.4 eV too low for F in three fluorites, and 0.06 for Ag in AgBr."}, "notes": ["The barrier is the least energy, above the lowest form of one isolated interstitial, at which the hops that were found join into an endless path. The energy to make the interstitial, its binding to other defects, and zero-point motion are left out.", "The supercell has 64 atoms and repeats every 11.0 Å, with the crystal's lattice held. The interstitial is made by adding Cu⁺, against a uniform background charge, so no polaron goes with it.", "The potential's own figures, the hops' lengths, the neighbours at the saddle and the size corrections come from structures that the learned potential PET-MAD relaxed and DFT didn't. The potential was trained on r²SCAN, and has no notion of charge.", "Each energy has its own size correction, for the strain between the defect and its periodic copies, which the potential finds in a cell of 320 atoms.", "The search follows a limited number of forms and hops, and can miss a lower path.", "Fixed settings of the search for hops, unless a run says otherwise: BFGS relaxes the defect's forms to 0.015 eV/Å or for 150 steps, whichever comes first. Each hop is first relaxed halfway along, in up to 5 of the roomiest ways past the atoms in between. Only hops that may bear on a barrier, and a few more, get a band, by one of those ways. Another way gets one only if its middle lies below that band's top, so a lower way can be missed. A band starts with 5 to 9 images between its ends, and has springs of 1 eV/Å² and the improved tangent. FIRE moves it to 0.3 eV/Å or for 25 steps, and then, with its top image climbing and looser limits for the others, to 0.04 eV/Å or for 80 steps. A band that passes a resting place is split there. A top image that hasn't settled is then moved on its own, by BFGS. A hop is given up if its ends relax to other places, if over 0.12 eV/Å is left on its top image, or if an atom jumps over 2.2 Å between images. In a larger cell BFGS relaxes each form and saddle to 0.01 eV/Å or for 110 steps, with a saddle kept from moving along its unstable mode, or along its band if none is found. It counts as lost there if its fastest atom's distance to one of its 4 nearest neighbours changes by over 0.3 Å. Any band still running 120 minutes into the search is stopped, and so is any relaxation at 180 minutes.", "Fixed settings of the denser bands in PET-MAD: up to 12 hops that still have no saddle, and may decide the easiest path or the barrier that was asked for, get such bands from two starts, and keep the lower. Those have 7 to 35 images between their ends, whatever number the run has set, and springs of 5 eV/Å². FIRE moves them whole for up to 250 steps, and only then do their top images climb, by BFGS. They are given up 220 minutes into the search, and in this potential the search's other two limits on time are 180 minutes longer than usual.", "Fixed settings of DFT's correction of a hop: it takes up to 10 quasi-Newton steps, which start from the potential's force constants and move no atom over 0.2 Å. They end once the next is predicted to change the energy by under 0.02 eV, or 0.06 after the last that is allowed, and that change is added. A saddle whose first forces reach 0.15 eV/Å (rms) is also tested by a step off it, if any step is left.", "The values leave out spin–orbit coupling.", "The remaining notes are on the crystal's structure and ground state.", "r²SCAN puts Cu's and Ag's filled d levels too high, so such a compound's gap is typically 0.6 to 1.1 eV too narrow, and can close."], "structure": {"cell": {"a": 5.488, "c": 10.894}, "sites": [["Cu", "4m", 0, 0.5, 0.256], ["Cd", "1a", 0, 0, 0], ["Zn", "1b", 0.5, 0.5, 0.5], ["Sn", "1c", 0, 0, 0.5], ["Sn", "1d", 0.5, 0.5, 0], ["S", "4n", 0.2569, 0.2569, 0.142], ["S", "4n", 0.2558, 0.2558, 0.6303]], "relaxed_in": "r²SCAN", "starting_structure": "a calculated one from the Materials Project"}, "values": {"barrier_eV": 0.16, "path_crosses_the_crystal": "along c", "hops_calculated_in_DFT": [{"between": "form A and form B", "atoms_move_by_Å": [2.78, 2.66], "saddle_above_the_lowest_form_eV": 0.16}], "energy_above_the_lowest_form_eV": {"form A": 0.0, "form B": 0.06}, "neighbours_of_the_ion_that_moves_farthest": {"at_the_limiting_saddle": "2 S at 2.22 Å, 1 more S at 2.88 Å and 2 Cd at 2.90 to 2.99 Å", "nearest_other_atom_there": "Cu at 2.47 Å", "nearest_S_there_had_they_not_moved": "2.09 to 2.15 Å", "nearest_S_when_it_is_on_its_lattice_site": "4 at 2.30 Å"}, "size_correction_in_the_barrier_eV": 0.0, "by_the_learned_potential_alone": {"barrier_eV": 0.22, "energies_along_the_limiting_hop_without_size_correction_eV": [0.0, 0.13, 0.21, 0.19, 0.12, 0.17, 0.21, 0.16, 0.06], "limiting_hop_bows_by_Å": 0.6}}, "ground_state": {"method": "r²SCAN", "program": "dft", "energy_above_hull_meV_per_atom": 10, "magnetic_order": "none"}, "notes_on_the_results": {"notes": ["As the potential relaxes it, without DFT, the interstitial can rest in several forms. Form A is at (0.00, 0.50, 0.50), with 4 S at 2.43 Å, 2 Zn at 2.82 Å, 2 Sn at 2.90 Å and 2 Cu at 2.63 Å. Form B, which is 0.06 eV higher, is at (0.00, 0.50, 0.00), with 4 S at 2.47 Å, 2 Cd at 2.88 Å, 2 Sn at 2.91 Å and 2 Cu at 2.70 Å. Form C, which is 0.16 eV higher, is at (0.50, 0.50, 0.25), with 4 S at 2.33 Å, 1 Zn at 2.84 Å, 1 Sn at 2.96 Å and 4 Cu at 2.71 Å. Form D, which is 0.22 eV higher, is at (0.00, 0.00, 0.25), with 4 S at 2.38 Å, 1 Sn at 2.89 Å, 1 Cd at 2.94 Å and 4 Cu at 2.71 Å.", "The path passes a resting place that DFT didn't calculate, and that the potential, on a structure that it alone relaxed, puts within 0.12 eV of the lowest form. If DFT had it lower than that form, the barrier would be higher by the difference. For the lowest interstitial, the limiting saddle and the other form, DFT's energy is that of a structure which the potential relaxed and DFT didn't, since DFT's forces on it were already small.", "In the potential, and before any correction for the cell's size, the limiting hop has a resting place on the way, 0.09 eV below the saddle.", "On the potential's interstitial and saddle, r²SCAN found forces of 0.04 eV/Å (rms), for which the change from relaxing, under 0.02 eV, was only estimated.", "Of 37 candidate hops, the potential has a finished band for 15. The search dropped 14 of the 37 beforehand, for lying over about 5 eV halfway or for sliding to another resting place. With no correction for the cell's size, it has the limiting hop's top at 0.21 eV. The lowest hops that this calculation left to the potential are one from form B to form C, in which 2 atoms move together, by 2.78 and 2.74 Å, with its top at 0.28 eV; one from form A to form A, of 3.87 Å along ⟨110⟩, at 0.29 eV by a path that bows 2.3 Å; one from form A to form B, in which 2 atoms move, but not in step, by 4.71 and 2.78 Å, at 0.29 eV. Those with no finished band include one from form B to form D, of 3.88 Å along ⟨201⟩, whose roughly relaxed middle lies at 0.24 eV.", "Joining hops into one network in all three directions takes 0.20 eV without a size correction, by a calculation that rests partly on structures which only the potential relaxed.", "In the supercell the potential has 0.21 eV for the saddle that limits its own easiest path, and on the same structures, with no atom moved, a second potential, PET-OMat, has 0.15 eV."]}, "run_times": {"this_property": ["The learned potential PET-MAD, relaxations and nudged elastic bands for an interstitial's hops, then single points of the smaller cell in PET-OMat (65 atoms, at least 15 paths, minima and saddles relaxed again with 321 atoms): 54 min on 16 vCPUs (Intel Xeon).", "The learned potential PET-MAD, finite-difference Hessian to precondition DFT's steps, 3 runs (65 atoms): 68 to 70 s each on 4 vCPUs (AMD EPYC), summing to 3.5 min.", "r²SCAN single point, 3 runs (65 atoms, 9 k-points, charged cell): 21 to 39 s each on 16 vCPUs (Intel Xeon), summing to 91 s.", "Together these used 15 vCPU-hours."]}}